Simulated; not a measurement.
{"formula": "ZnCoF5", "space_group": "C2/c", "property": "orbital make-up of the electronic states", "method": {"name": "r²SCAN+U (U = 2.3 eV on Co), with Löwdin's projections of the states", "program": "our DFT code", "known_error": "In our tests on eleven compounds of Cr to Ni, VASP's U, which acts on other orbitals than our DFT code's, gave the d states 1 to 9 points more of the valence edge, in one made the lowest empty state another band's, and moved the d states' centre up by up to 0.4 eV and the anion's p down by up to 0.6 in the five where those were compared, while another choice of orbitals often changes a share by 10 to 60% of itself."}, "notes": ["Our DFT code projects the states on free atoms' orbitals, made orthogonal by Löwdin's method, and our own script averages over energy, so counts and shares are approximate.", "A shell's centre is the mean energy of the middle 80% of its filled states, over all its element's atoms, and its marks are the means around their 10% and 90% points. Its count includes its share of the bonds, so a formally empty shell has one too.", "What a shell has below the lowest energy that is counted, as in the 2s bands of N, O and F, is left out, so its count can be short.", "In our tests against measurement (in arXiv:1505.05245 and arXiv:2007.11150), r²SCAN put the d states of Zn and Cd 1.6 to 3.2 eV too high.", "Energies are from the valence-band top, and states are counted down to −12 eV, or −17 for Zn 3d. A shell may have gaps between its marks, so its centre is a mean and needn't be a level. Weight in a distant band can pull a mark far out, and the centre too.", "The U lowers the filled states of the shell that it acts on and raises the empty ones, so these figures depend on its size.", "The shares of the highest filled and the lowest empty state are means over any states that are degenerate with them. Those within 0.3 eV can differ, since a flatter band nearby can outweigh that state.", "The rest of the states lies in shells that aren't named, such as most elements' outer s, or in no orbital, as between the atoms. Most metals' empty p shells aren't projected on, so their neighbours' counts and shares take in part of that weight.", "The remaining notes are on the crystal's structure and ground state.", "In our tests on five chlorides and bromides, the gap in r²SCAN with a U was up to 1.5 eV too narrow. We have tested no fluoride, whose gap may be several eV too narrow.", "r²SCAN+U can choose the wrong magnetic order, or give one to a crystal that really has none."], "caution": "The crystal's structure or ground state is in some doubt; see the notes after the results.", "values": {"filled_shells": {"Zn 3d": {"electrons_per_atom": 9.9, "centre_eV": -2.97, "lower_mark_eV": -4.5, "upper_mark_eV": -1.1}, "Co 3d": {"electrons_per_atom": 6.6, "centre_eV": -4.62, "lower_mark_eV": -6.9, "upper_mark_eV": -1.0}, "F 2p": {"electrons_per_atom": 5.7, "centre_eV": -2.61, "lower_mark_eV": -5.2, "upper_mark_eV": -0.9}}, "shares_within_0.3_eV_of_the_valence_band_top_percent": {"F 2p": 63, "Zn 3d": 18, "Co 3d": 17, "the rest": 1}, "shares_within_0.3_eV_of_the_conduction_band_bottom_percent": {"Co 3d": 87, "F 2p": 12, "the rest": 1}, "shares_of_the_highest_filled_state_percent": {"F 2p": 63, "Zn 3d": 18, "Co 3d": 18, "the rest": 1}, "shares_of_the_lowest_empty_state_percent": {"Co 3d": 87, "F 2p": 12, "the rest": 1}}, "structure": {"cell": {"a": 8.427, "b": 6.114, "c": 7.343, "beta": 116.22}, "sites": [["Zn", "4e", 0, 0.4689, 0.25], ["Co", "4a", 0, 0, 0], ["F", "4e", 0, 0.1224, 0.25], ["F", "8f", 0.0297, 0.3057, 0.9587], ["F", "8f", 0.2399, 0.0445, 0.6351]], "relaxed_in": "r²SCAN+U (U = 2.3 eV on Co)", "starting_structure": "a calculated one from the Materials Project"}, "ground_state": {"method": "r²SCAN+U", "program": "our DFT code", "energy_above_hull_meV_per_atom": 33, "magnetic_order": "antiferromagnetic"}, "notes_on_the_results": {"notes": ["The remaining notes are on the crystal's structure and ground state.", "The electrons with a U may settle in several states, and this is the lowest that a search found in this cell."]}, "run_times": {"this_property": ["Our DFT code, r²SCAN+U single point with density of states (28 atoms, 4×4×4 k-mesh, 648-point k-mesh for the density of states, spin-polarised): 2.6 min on 16 vCPUs (AMD EPYC)."]}}